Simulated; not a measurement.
{"material": "Hg₀.₀₆₂₅Mg₀.₉₃₇₅S₀.₁₂₅Se₀.₈₇₅/InP on InP(110)", "family": "junctions between semiconductors of different families", "design": {"substrate": "InP", "face": "110", "first": "Hg0.0625Mg0.9375S0.125Se0.875", "second": "InP"}, "junction": "Hg₀.₀₆₂₅Mg₀.₉₃₇₅S₀.₁₂₅Se₀.₈₇₅/InP on InP(110)", "substrate": "InP", "face": "110", "method": "VASP. Each layer is strained to the substrate's lattice and relaxed in r²SCAN+rVV10. Its band edges are HSE06's, plus the shift that spin–orbit coupling gives the valence edge in r²SCAN. A superlattice of the two, relaxed in r²SCAN, lines them up. An alloy's conduction edge is the centre of its lowest unfolded valley. Its valence edge comes from the centre of its cell's three top levels, split again by the standard three-band formula, with its parents' calculated splitting under this strain and the cell's own strength of spin–orbit coupling.", "check_against_measurements": {"summary": "Against 14 measured junctions between families, the barrier for holes missed by 0.38 eV on average and by up to 0.75. Ten have germanium or its tin alloy as one side, six of them from one laboratory, and all ten steps came out too large in size. Only two join a III–V to a II–VI, and both came out about 0.2 eV too small. The other two, with silicon and copper chloride, came out 0.6 eV too small, and silicon-rich layers were left out of these rules after that was seen. Ten were measured on (001), where the offset depends on the interface's make-up, and all were calculated on (110). Barriers for electrons missed by 0.34 on average, their changes were no better than predicting none, and the gaps weren't scored.", "properties": {"barrier for holes": {"bar": "missed, with values 0.38 eV off on average against a bar of 0.34, though its error in a change is 0.17 where predicting no change has 0.49", "least_change_taken_as_resolved": "0.65 eV"}}, "failed": {"barrier for electrons": "an error in a change of 0.34 eV, against a bar of 0.17 and 0.33 for predicting no change"}}, "limits": "The atoms are at rest and the interfaces abrupt. Each layer is taken as coherent and uniform, whether or not it could be grown so. This method's gaps are mostly too small, by up to about 0.3 eV in cubic III–V compounds, 0.5 in cubic II–VI ones and 0.9 in ZnO, so it can close a narrow gap that is really open. Real interfaces between families mix and dope each other, which is left out. Against the centre of the top levels in cells of 256 atoms, in r²SCAN without spin–orbit coupling, an alloy's valence edge was mostly within 0.04 eV, but up to 0.12 too low in alloys of very unlike anions, whose highest, partly localised level lay up to 0.18 above it. The small cell also mixes the valleys, so the conduction edge can lie 0.3 eV above the cell's lowest level, and is then uncertain by about 0.1.", "definition": "A barrier is the step in energy that a carrier meets in passing from the first layer into the second, as the mean of the superlattice's two interfaces. For electrons it is the second layer's conduction edge less the first's, and for holes the first layer's valence edge less the second's.", "barriers_eV": {"HSE06": {"electrons": -0.616, "holes": -1.224}, "HSE06 with spin–orbit coupling": {"electrons": -0.616, "holes": -1.159}}, "alignment_as_calculated": "of type I, with both carriers in the second layer, though its smaller barrier is near enough to zero for the method's error to change the type", "first_layer": {"material": "Hg0.0625Mg0.9375S0.125Se0.875", "cell": "one special quasirandom structure of 32 atoms", "unstrained_a_by_Vegards_law_A": 5.913, "mean_strain_in_plane_percent": -0.47, "strain_along_growth_axis_percent": 0.35, "mean_tensile_stress_in_plane_GPa": -0.4, "mean_bond_lengths_A": {"Hg–Se": 2.663, "Mg–S": 2.468, "Mg–Se": 2.562}, "band_gap_eV": {"HSE06": 3.251, "HSE06 with spin–orbit coupling": 3.159}, "HSE06_valleys_above_conduction_edge_eV": {"Γ": [0.0], "X": [0.86, 0.87, 0.84], "Δ": [1.03, 1.04, 1.01], "L": [1.68, 1.67, 1.64, 1.63]}, "splitting_of_top_two_valence_bands_from_its_parents_under_this_strain_eV": 0.029, "small_cells_own_highest_level_above_the_valence_edge_eV": 0.032, "structure_before_relaxing": {"cell_A": [[8.323, 0.0, 0.0], [0.0, 11.77, 0.0], [0.0, 0.0, 8.386]], "symbols": ["Hg", "Se", "Mg", "Se", "Mg", "Se", "Mg", "S", "Mg", "Se", "Mg", "Se", "Mg", "Se", "Mg", "Se", "Mg", "S", "Mg", "Se", "Mg", "Se", "Mg", "Se", "Mg", "Se", "Mg", "Se", "Mg", "Se", "Mg", "Se"], "positions_A": [[0.0, 0.0, 1.048], [0.0, 1.471, 3.145], [2.081, 2.942, 3.145], [2.081, 4.414, 1.048], [0.0, 0.0, 5.241], [0.0, 1.471, 7.338], [2.081, 2.942, 7.338], [2.081, 4.414, 5.241], [0.0, 5.885, 1.048], [0.0, 7.356, 3.145], [2.081, 8.828, 3.145], [2.081, 10.299, 1.048], [0.0, 5.885, 5.241], [0.0, 7.356, 7.338], [2.081, 8.828, 7.338], [2.081, 10.299, 5.241], [4.161, 0.0, 1.048], [4.161, 1.471, 3.145], [6.242, 2.942, 3.145], [6.242, 4.414, 1.048], [4.161, 0.0, 5.241], [4.161, 1.471, 7.338], [6.242, 2.942, 7.338], [6.242, 4.414, 5.241], [4.161, 5.885, 1.048], [4.161, 7.356, 3.145], [6.242, 8.828, 3.145], [6.242, 10.299, 1.048], [4.161, 5.885, 5.241], [4.161, 7.356, 7.338], [6.242, 8.828, 7.338], [6.242, 10.299, 5.241]]}, "structure_after_relaxing": {"cell_A": [[8.323, 0.0, 0.0], [0.0, 11.77, 0.0], [0.0, 0.0, 8.392]], "symbols": ["Hg", "Se", "Mg", "Se", "Mg", "Se", "Mg", "S", "Mg", "Se", "Mg", "Se", "Mg", "Se", "Mg", "Se", "Mg", "S", "Mg", "Se", "Mg", "Se", "Mg", "Se", "Mg", "Se", "Mg", "Se", "Mg", "Se", "Mg", "Se"], "positions_A": [[0.008, 0.011, 1.059], [0.014, 1.544, 3.238], [2.152, 2.954, 3.218], [2.087, 4.381, 1.071], [-0.0, -0.026, 5.247], [0.019, 1.538, 7.263], [2.087, 3.042, 7.278], [2.099, 4.405, 5.227], [0.0, 5.861, 1.054], [0.011, 7.325, 3.158], [2.081, 8.825, 3.146], [2.188, 10.265, 1.045], [0.067, 5.809, 5.232], [0.006, 7.322, 7.326], [2.084, 8.828, 7.32], [2.105, 10.31, 5.23], [4.159, 0.132, 1.111], [4.148, 1.498, 3.168], [6.172, 2.898, 3.163], [6.23, 4.385, 1.074], [4.161, 0.079, 5.191], [4.137, 1.501, 7.331], [6.231, 2.954, 7.35], [6.233, 4.403, 5.239], [4.155, 5.883, 1.04], [4.145, 7.315, 3.158], [6.234, 8.787, 3.162], [6.143, 10.261, 1.059], [4.105, 5.833, 5.241], [4.155, 7.324, 7.321], [6.238, 8.825, 7.319], [6.217, 10.308, 5.229]]}}, "second_layer": {"material": "InP", "cell": "four atoms", "unstrained_a_by_Vegards_law_A": 5.885, "mean_strain_in_plane_percent": 0.0, "strain_along_growth_axis_percent": -0.0, "mean_tensile_stress_in_plane_GPa": -0.0, "mean_bond_lengths_A": {"In–P": 2.548}, "band_gap_eV": {"HSE06": 1.411, "HSE06 with spin–orbit coupling": 1.384}, "HSE06_valleys_above_conduction_edge_eV": {"Γ": [0.0], "L": [0.81, 0.81, 0.81, 0.81], "X": [0.97, 0.97, 0.97], "Δ": [1.04, 1.04, 1.04]}, "r2SCAN_splitting_of_top_two_valence_bands_eV": 0.0, "structure_before_relaxing": {"cell_A": [[4.161, 0.0, 0.0], [0.0, 5.885, 0.0], [0.0, 0.0, 4.161]], "symbols": ["In", "P", "In", "P"], "positions_A": [[0.0, 0.0, 1.04], [0.0, 1.471, 3.121], [2.081, 2.942, 3.121], [2.081, 4.414, 1.04]]}, "structure_after_relaxing": {"cell_A": [[4.161, 0.0, 0.0], [0.0, 5.885, 0.0], [0.0, 0.0, 4.161]], "symbols": ["In", "P", "In", "P"], "positions_A": [[0.0, 0.0, 1.04], [0.0, 1.471, 3.121], [2.081, 2.942, 3.121], [2.081, 4.414, 1.04]]}}, "superlattice_before_relaxing": {"cell_A": [[8.323, 0.0, 0.0], [0.0, 11.77, 0.0], [0.0, 0.0, 33.429]], "symbols": ["Hg", "Se", "Mg", "Se", "Mg", "Se", "Mg", "S", "Mg", "Se", "Mg", "Se", "Mg", "Se", "Mg", "Se", "Mg", "S", "Mg", "Se", "Mg", "Se", "Mg", "Se", "Mg", "Se", "Mg", "Se", "Mg", "Se", "Mg", "Se", "Hg", "Se", "Mg", "Se", "Mg", "Se", "Mg", "S", "Mg", "Se", "Mg", "Se", "Mg", "Se", "Mg", "Se", "Mg", "S", "Mg", "Se", "Mg", "Se", "Mg", "Se", "Mg", "Se", "Mg", "Se", "Mg", "Se", "Mg", "Se", "In", "P", "In", "P", "In", "P", "In", "P", "In", "P", "In", "P", "In", "P", "In", "P", "In", "P", "In", "P", "In", "P", "In", "P", "In", "P", "In", "P", "In", "P", "In", "P", "In", "P", "In", "P", "In", "P", "In", "P", "In", "P", "In", "P", "In", "P", "In", "P", "In", "P", "In", "P", "In", "P", "In", "P", "In", "P", "In", "P", "In", "P", "In", "P"], "positions_A": [[0.008, 0.011, 1.059], [0.014, 1.544, 3.238], [2.152, 2.954, 3.218], [2.087, 4.381, 1.071], [8.322, 11.744, 5.247], [0.019, 1.538, 7.263], [2.087, 3.042, 7.278], [2.099, 4.405, 5.227], [0.0, 5.861, 1.054], [0.011, 7.325, 3.158], [2.081, 8.825, 3.146], [2.188, 10.265, 1.045], [0.067, 5.809, 5.232], [0.006, 7.322, 7.326], [2.084, 8.828, 7.32], [2.105, 10.31, 5.23], [4.159, 0.132, 1.111], [4.148, 1.498, 3.168], [6.172, 2.898, 3.163], [6.23, 4.385, 1.074], [4.161, 0.079, 5.191], [4.137, 1.501, 7.331], [6.231, 2.954, 7.35], [6.233, 4.403, 5.239], [4.155, 5.883, 1.04], [4.145, 7.315, 3.158], [6.234, 8.787, 3.162], [6.143, 10.261, 1.059], [4.105, 5.833, 5.241], [4.155, 7.324, 7.321], [6.238, 8.825, 7.319], [6.217, 10.308, 5.229], [0.008, 0.011, 9.451], [0.014, 1.544, 11.63], [2.152, 2.954, 11.61], [2.087, 4.381, 9.463], [8.322, 11.744, 13.639], [0.019, 1.538, 15.655], [2.087, 3.042, 15.669], [2.099, 4.405, 13.619], [0.0, 5.861, 9.445], [0.011, 7.325, 11.549], [2.081, 8.825, 11.537], [2.188, 10.265, 9.437], [0.067, 5.809, 13.624], [0.006, 7.322, 15.718], [2.084, 8.828, 15.711], [2.105, 10.31, 13.622], [4.159, 0.132, 9.503], [4.148, 1.498, 11.56], [6.172, 2.898, 11.555], [6.23, 4.385, 9.466], [4.161, 0.079, 13.583], [4.137, 1.501, 15.723], [6.231, 2.954, 15.742], [6.233, 4.403, 13.631], [4.155, 5.883, 9.431], [4.145, 7.315, 11.55], [6.234, 8.787, 11.553], [6.143, 10.261, 9.451], [4.105, 5.833, 13.632], [4.155, 7.324, 15.712], [6.238, 8.825, 15.711], [6.217, 10.308, 13.621], [0.0, 0.0, 17.824], [0.0, 1.471, 19.904], [2.081, 2.942, 19.904], [2.081, 4.414, 17.824], [0.0, 0.0, 21.985], [0.0, 1.471, 24.066], [2.081, 2.942, 24.066], [2.081, 4.414, 21.985], [0.0, 0.0, 26.146], [0.0, 1.471, 28.227], [2.081, 2.942, 28.227], [2.081, 4.414, 26.146], [0.0, 0.0, 30.308], [0.0, 1.471, 32.388], [2.081, 2.942, 32.388], [2.081, 4.414, 30.308], [0.0, 5.885, 17.824], [0.0, 7.356, 19.904], [2.081, 8.828, 19.904], [2.081, 10.299, 17.824], [0.0, 5.885, 21.985], [0.0, 7.356, 24.066], [2.081, 8.828, 24.066], [2.081, 10.299, 21.985], [0.0, 5.885, 26.146], [0.0, 7.356, 28.227], [2.081, 8.828, 28.227], [2.081, 10.299, 26.146], [0.0, 5.885, 30.308], [0.0, 7.356, 32.388], [2.081, 8.828, 32.388], [2.081, 10.299, 30.308], [4.161, 0.0, 17.824], [4.161, 1.471, 19.904], [6.242, 2.942, 19.904], [6.242, 4.414, 17.824], [4.161, 0.0, 21.985], [4.161, 1.471, 24.066], [6.242, 2.942, 24.066], [6.242, 4.414, 21.985], [4.161, 0.0, 26.146], [4.161, 1.471, 28.227], [6.242, 2.942, 28.227], [6.242, 4.414, 26.146], [4.161, 0.0, 30.308], [4.161, 1.471, 32.388], [6.242, 2.942, 32.388], [6.242, 4.414, 30.308], [4.161, 5.885, 17.824], [4.161, 7.356, 19.904], [6.242, 8.828, 19.904], [6.242, 10.299, 17.824], [4.161, 5.885, 21.985], [4.161, 7.356, 24.066], [6.242, 8.828, 24.066], [6.242, 10.299, 21.985], [4.161, 5.885, 26.146], [4.161, 7.356, 28.227], [6.242, 8.828, 28.227], [6.242, 10.299, 26.146], [4.161, 5.885, 30.308], [4.161, 7.356, 32.388], [6.242, 8.828, 32.388], [6.242, 10.299, 30.308]]}, "superlattice_after_relaxing": {"cell_A": [[8.323, 0.0, 0.0], [0.0, 11.77, 0.0], [0.0, 0.0, 33.429]], "symbols": ["Hg", "Se", "Mg", "Se", "Mg", "Se", "Mg", "S", "Mg", "Se", "Mg", "Se", "Mg", "Se", "Mg", "Se", "Mg", "S", "Mg", "Se", "Mg", "Se", "Mg", "Se", "Mg", "Se", "Mg", "Se", "Mg", "Se", "Mg", "Se", "Hg", "Se", "Mg", "Se", "Mg", "Se", "Mg", "S", "Mg", "Se", "Mg", "Se", "Mg", "Se", "Mg", "Se", "Mg", "S", "Mg", "Se", "Mg", "Se", "Mg", "Se", "Mg", "Se", "Mg", "Se", "Mg", "Se", "Mg", "Se", "In", "P", "In", "P", "In", "P", "In", "P", "In", "P", "In", "P", "In", "P", "In", "P", "In", "P", "In", "P", "In", "P", "In", "P", "In", "P", "In", "P", "In", "P", "In", "P", "In", "P", "In", "P", "In", "P", "In", "P", "In", "P", "In", "P", "In", "P", "In", "P", "In", "P", "In", "P", "In", "P", "In", "P", "In", "P", "In", "P", "In", "P", "In", "P"], "positions_A": [[-0.0, 0.162, 0.879], [0.015, 1.484, 3.249], [2.148, 2.889, 3.267], [2.092, 4.358, 1.133], [8.323, 11.698, 5.252], [0.013, 1.491, 7.27], [2.1, 2.961, 7.29], [2.098, 4.35, 5.258], [0.004, 5.863, 1.06], [0.01, 7.261, 3.203], [2.075, 8.756, 3.181], [2.129, 10.257, 1.113], [0.065, 5.747, 5.266], [0.009, 7.275, 7.34], [2.089, 8.773, 7.335], [2.1, 10.255, 5.25], [4.157, 0.063, 1.157], [4.148, 1.444, 3.208], [6.178, 2.831, 3.187], [6.232, 4.363, 1.105], [4.162, 0.004, 5.207], [4.147, 1.431, 7.342], [6.224, 2.909, 7.341], [6.226, 4.358, 5.241], [4.159, 5.886, 1.048], [4.15, 7.269, 3.196], [6.246, 8.734, 3.198], [6.191, 10.253, 1.132], [4.098, 5.775, 5.266], [4.153, 7.268, 7.34], [6.233, 8.759, 7.331], [6.224, 10.253, 5.254], [0.003, -0.031, 9.46], [0.012, 1.512, 11.639], [2.158, 2.911, 11.592], [2.09, 4.334, 9.456], [8.322, 11.709, 13.64], [0.014, 1.465, 15.707], [2.084, 2.998, 15.667], [2.095, 4.344, 13.602], [0.004, 5.815, 9.449], [0.008, 7.272, 11.551], [2.083, 8.757, 11.545], [2.176, 10.203, 9.451], [0.064, 5.739, 13.605], [0.009, 7.307, 15.661], [2.081, 8.834, 15.729], [2.098, 10.268, 13.601], [4.153, 0.049, 9.504], [4.148, 1.449, 11.535], [6.165, 2.857, 11.536], [6.233, 4.341, 9.455], [4.162, 0.007, 13.531], [4.148, 1.459, 15.66], [6.238, 2.943, 15.747], [6.229, 4.348, 13.613], [4.157, 5.832, 9.45], [4.152, 7.261, 11.569], [6.238, 8.742, 11.549], [6.145, 10.203, 9.451], [4.098, 5.764, 13.639], [4.152, 7.316, 15.69], [6.241, 8.817, 15.714], [6.225, 10.266, 13.596], [0.002, -0.042, 17.925], [-0.001, 1.537, 19.904], [2.081, 3.009, 19.856], [2.081, 4.417, 17.741], [0.0, 0.058, 21.981], [0.0, 1.534, 24.055], [2.082, 3.005, 24.049], [2.081, 4.466, 21.959], [0.0, 0.061, 26.131], [0.0, 1.528, 28.212], [2.083, 3.002, 28.221], [2.081, 4.471, 26.138], [0.001, 0.041, 30.282], [-0.001, 1.574, 32.308], [2.132, 2.937, 32.291], [2.085, 4.496, 30.296], [0.003, 5.845, 17.919], [-0.001, 7.427, 19.901], [2.082, 8.9, 19.876], [2.078, 10.299, 17.76], [0.001, 5.943, 21.979], [0.0, 7.413, 24.064], [2.081, 8.887, 24.058], [2.081, 10.355, 21.975], [0.0, 5.945, 26.15], [0.0, 7.414, 28.236], [2.08, 8.891, 28.222], [2.08, 10.36, 26.14], [0.0, 5.973, 30.345], [-0.001, 7.36, 32.472], [2.086, 8.783, 32.315], [2.085, 10.354, 30.317], [4.16, -0.046, 17.899], [4.163, 1.532, 19.889], [6.241, 3.013, 19.875], [6.242, 4.422, 17.767], [4.161, 0.06, 21.978], [4.161, 1.53, 24.063], [6.241, 3.003, 24.055], [6.242, 4.469, 21.973], [4.161, 0.062, 26.151], [4.161, 1.521, 28.247], [6.24, 3.0, 28.217], [6.242, 4.472, 26.139], [4.161, 0.066, 30.351], [4.163, 1.458, 32.482], [6.191, 2.939, 32.275], [6.238, 4.498, 30.285], [4.158, 5.84, 17.932], [4.162, 7.427, 19.906], [6.241, 8.904, 19.867], [6.245, 10.299, 17.743], [4.161, 5.943, 21.981], [4.161, 7.414, 24.061], [6.242, 8.886, 24.055], [6.242, 10.354, 21.97], [4.161, 5.945, 26.142], [4.161, 7.422, 28.218], [6.243, 8.891, 28.225], [6.243, 10.359, 26.14], [4.161, 5.975, 30.313], [4.162, 7.347, 32.442], [6.236, 8.788, 32.324], [6.238, 10.354, 30.321]]}, "run_times": ["r²SCAN+rVV10 relaxation of a strained layer in VASP, 2 runs (4 to 32 atoms): 53 to 3,125 s each on 16 vCPUs (AMD EPYC, Intel Xeon).", "r²SCAN and HSE06 levels of a strained layer in VASP, 2 runs (4 to 32 atoms): 90 to 1,392 s each on 16 vCPUs (AMD EPYC, Intel Xeon).", "r²SCAN levels of a strained layer, without and with spin–orbit coupling, in VASP, 2 runs (4 to 32 atoms): 52 to 427 s each on 16 vCPUs (AMD EPYC, Intel Xeon).", "r²SCAN relaxation of the superlattice in VASP (128 atoms): 5,173 s on 60 vCPUs (AMD EPYC)."]}